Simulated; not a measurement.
{"formula": "CsCd5Cl11", "space_group": "C2/m", "property": "electric field gradients and quadrupole couplings", "method": {"name": "r²SCAN+rVV10", "program": "dft", "known_error": "In our tests on 74 crystals, 83 quadrupole couplings of various elements lay typically 10% from the measured ones, and within 25% four times in five, though small ones can be far off."}, "notes": ["The gradients are for atoms at rest. Vzz is the tensor's principal value of largest size. A coupling is the size of eQVzz/h, for the isotope's tabulated quadrupole moment Q (Stone, IAEA, INDC(NDS)-0833, 2021). A site's number counts its element's sites in the structure's order.", "The remaining notes are on the crystal's structure and ground state.", "The gap of a halide in r²SCAN+rVV10 is typically 25 to 35% too narrow, by our tests."], "caution": "Some of these results are doubtful; see the notes after them.", "structure": {"cell": {"a": 9.768, "b": 13.902, "c": 7.482, "beta": 113.28}, "sites": [["Cs", "2a", 0, 0, 0], ["Cd", "2b", 0, 0.5, 0], ["Cd", "8j", 0.2156, 0.1482, 0.6414], ["Cl", "2c", 0, 0, 0.5], ["Cl", "4i", 0.3752, 0, 0.6109], ["Cl", "8j", 0.0766, 0.2164, 0.3144], ["Cl", "8j", 0.1972, 0.372, 0.0043]], "relaxed_in": "r²SCAN+rVV10", "starting_structure": "a calculated one from the Alexandria database"}, "values": {"sites": {"Cs": {"Vzz_1e21_V_per_m2": 6.67, "asymmetry": 0.56, "isotope": "133Cs", "quadrupole_coupling_size_MHz": 0.553, "highest_NQR_line_MHz": 0.115}, "Cd1": {"Vzz_1e21_V_per_m2": 4.17, "asymmetry": 0.68}, "Cd2": {"Vzz_1e21_V_per_m2": -13.8, "asymmetry": 0.22}, "Cl1": {"Vzz_1e21_V_per_m2": -7.69, "asymmetry": 0.11, "Vzz_axis": "at 81° to its shortest bond (to Cd)", "isotope": "35Cl", "quadrupole_coupling_size_MHz": 15.2, "highest_NQR_line_MHz": 7.61}, "Cl2": {"Vzz_1e21_V_per_m2": 4.18, "asymmetry": 0.86, "Vzz_axis": "along b", "isotope": "35Cl", "quadrupole_coupling_size_MHz": 8.25, "highest_NQR_line_MHz": 4.61}, "Cl3": {"Vzz_1e21_V_per_m2": -8.61, "asymmetry": 0.54, "Vzz_axis": "at 90° to its shortest bond (to Cd)", "isotope": "35Cl", "quadrupole_coupling_size_MHz": 17.0, "highest_NQR_line_MHz": 8.91}, "Cl4": {"Vzz_1e21_V_per_m2": -10.2, "asymmetry": 0.74, "Vzz_axis": "at 88° to its shortest bond (to Cd)", "isotope": "35Cl", "quadrupole_coupling_size_MHz": 20.2, "highest_NQR_line_MHz": 11.0}}}, "ground_state": {"method": "r²SCAN+rVV10", "program": "dft", "energy_above_hull_meV_per_atom": 66, "magnetic_order": "none"}, "notes_on_the_results": {"notes": ["By Löwdin's projections, Cl1's p orbital along the axis of Vzz holds 1.92 electrons, and the two across it 1.87 each on average; Cl3's p orbital along the axis of Vzz holds 1.95 electrons, and the two across it 1.84 each on average; Cl4's p orbital along the axis of Vzz holds 1.94 electrons, and the two across it 1.83 each on average. These counts move charge from anions to cations, so they compare only between sites with like neighbours, and to about 0.03 electron. In our tests an imbalance of under 0.2 electron followed the gradient poorly.", "Where the asymmetry is near 1, Vzz's sign and axis say little."]}, "run_times": {"this_property": ["r²SCAN+rVV10 single point with electric field gradients (17 atoms, 80 k-points): 14 s on 16 vCPUs (Intel Xeon).", "r²SCAN+rVV10 single point (17 atoms, 80 k-points): 12 s on 16 vCPUs (Intel Xeon).", "Together these used 6.9 vCPU-minutes."]}}